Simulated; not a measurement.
{"formula": "CdGaPS", "space_group": "R3m", "property": "point defect", "of": {"defect": "Li on Cd's site"}, "method": {"name": "DD-RSH-CAM supercell at one k-point, with the atoms held where r²SCAN left them after a search in PBEsol, and corrected for its size", "program": "VASP 6.6.1, with our DFT code for the band gap and the permittivities, and pydefect 0.10.1 for the correction", "known_error": "Four deep acceptors' levels were 0.4 to 1.2 eV deeper than measured."}, "notes": ["Charges from +1 to −1 were calculated, in a supercell of 48 atoms whose images lie 10.6 Å apart. There, at one mean-value k-point, away from Γ, VASP relaxed ten defect structures with PBEsol, and then, with r²SCAN, the best at each charge that the defect held. A relaxation stops, often at its first step in the second functional, once it is predicted to gain under 4 meV more in the first or 8 meV in the second, and that gain is counted. One that runs out of steps may have up to 50 meV left. The size correction (after Kumagai and Oba) uses a static permittivity of 10.5 to 10.6 by axis.", "Only the nearest neighbours are listed, so longer bonds may be left out.", "The remaining notes are on the crystal's structure and ground state.", "The gap in r²SCAN is typically 20 to 30% too narrow, by our tests."], "values": {"host_band_gap_eV": 2.37, "stable_charges": [0, -1], "further_charges_may_be_stable": true, "transition_levels": [{"charges": "0/-1", "above_valence_band_eV": 0.4, "below_conduction_band_eV": 1.97}]}, "structure": {"cell": {"a": 3.949, "c": 19.997}, "sites": [["Cd", "3a", 0, 0, 0], ["Ga", "3a", 0, 0, 0.4949], ["P", "3a", 0, 0, 0.1261], ["S", "3a", 0, 0, 0.6112]], "relaxed_in": "r²SCAN", "starting_structure": "a calculated one, made by putting other elements into a structure from the Materials Project or the Crystallography Open Database and relaxing it with the learned potential PET-OMat"}, "ground_state": {"method": "r²SCAN", "program": "our DFT code", "energy_above_hull_meV_per_atom": 39, "magnetic_order": "none"}, "notes_on_the_results": {"notes": ["VASP then ran DD-RSH-CAM on two of the defect's structures and on the perfect cell, with the atoms held. Those are the states that were stable in r²SCAN or might become so, and the hybrid hasn't tested any other charge. The valence-band top is the perfect cell's highest level, moved by r²SCAN's step from its k-point to the true top, and the gap of 2.4 eV is DD-RSH-CAM's by our DFT code. DD-RSH-CAM's share of exact exchange falls from 100% at short range to 13% at long range, which is the inverse of the crystal's electronic permittivity, and is half way between at 0.4 Å.", "As the Fermi level rises through the gap, the defect's charge goes from 0 to −1. (0/−1) lies 0.40 eV above the valence-band top and 1.97 eV below the conduction-band bottom. No positive state was found to be stable in the gap (but no starting structure put a second hole into the first one's distortion).", "Counting from the valence-band top, the study from r²SCAN's energies, in HSE06's gap of 2.1 eV, has (0/−1) at 0.39 eV. That puts (0/−1) 1.74 eV below HSE06's conduction-band bottom. That study's energy at a charge of 0 isn't plain r²SCAN's, whose self-interaction tends to spread a carrier. The trapped hole's energy is taken from its orbital, as calculated in the same structure without that carrier.", "At a charge of −1, it has 3 S at 2.36 to 2.40 Å and 1 P at 2.52 Å, where Cd had 1 P at 2.52 Å and 3 S at 2.54 Å. At a charge of 0, with one unpaired electron and 65% of the atoms' spin on one P, it has 3 S at 2.32 Å, where Cd had 1 P at 2.52 Å and 3 S at 2.54 Å (of which 1 P is now 3.02 Å away), and lies 0.3 Å off the site.", "With self-interaction taken out, the study in r²SCAN traps a hole 0.39 eV from the valence-band top, at a charge of 0. Methods can differ by half an eV or more on such a carrier, even on one structure."]}, "run_times": {"this_property": ["Our DFT code, r²SCAN DFPT permittivity and Born charges with their ground state (4 atoms, 196 k-points, 784-point k-mesh for the density and further k-points of its own for the field's response): 74 s on 4 vCPUs (AMD EPYC).", "Our DFT code, RPA@r²SCAN dielectric matrix at one q-point with its ground state (4 atoms, 4 k-points, 808 empty bands, 150 eV screening cutoff): 9 s on 4 vCPUs (AMD EPYC).", "Our DFT code, DD-RSH-CAM single point (4 atoms, 108 k-points): 15 s on 16 vCPUs (AMD EPYC).", "Our DFT code, r²SCAN single point (4 atoms, 108 k-points): 5 s on 4 vCPUs (AMD EPYC).", "Our DFT code, HSE06 single point (4 atoms, 108 k-points): 11 s on 16 vCPUs (AMD EPYC).", "Our DFT code, r²SCAN single point with band energies (4 atoms, 256 k-points, bands at 4 k-points): 8 s on 4 vCPUs (AMD EPYC).", "Our DFT code, r²SCAN DFPT Γ-point phonons, permittivity and Born charges with their ground state (4 atoms, 196 k-points, 784-point k-mesh for the density and further k-points of its own for the field's response): 95 s on 4 vCPUs (AMD EPYC).", "pydefect, finite-size charge corrections, 13 runs: 2 to 3 s each on 4 vCPUs, summing to 32 s.", "Its runs, timed or not, include those on the perfect crystal, and the semilocal search for the defect's structures."]}}